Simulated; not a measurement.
{"formula": "BaSiN2", "space_group": "Pnma", "property": "spin–orbit splittings at the band edges", "method": {"name": "r²SCAN with spin–orbit coupling", "program": "dft", "known_error": "In our tests on 11 semiconductors with no atom heavier than tellurium, r²SCAN's split-off energies were typically 5% under the measured ones (in Carrier and Wei, arXiv:cond-mat/0403409), while its gaps are usually too narrow, and its spin splittings have had only one test against measurement (Sakano et al., arXiv:1205.3005)."}, "notes": ["The bands, and so the gap, were made self-consistent with spin–orbit coupling, with no atom moved.", "The crystal has an inversion, which with time reversal keeps every level twofold, so no band's spins are split.", "Coordinates of k are in the reciprocal axes of the conventional cell.", "The remaining notes are on the crystal's structure and ground state.", "The gap in r²SCAN is typically 20 to 30% too narrow, by our tests."], "values": {"r²SCAN_gap_without_the_coupling_eV": 2.36, "r²SCAN_gap_with_the_coupling_eV": 2.36, "valence_top_at": "zone-boundary point k = (0.5, 0, 0.5)", "conduction_bottom_at": "near k = (0, 0.08, 0)", "valence_spin_splitting_meV": 0, "valence_spin_splitting_coefficient_α_eV_Å": 0, "conduction_spin_splitting_meV": 0, "conduction_spin_splitting_coefficient_α_eV_Å": 0}, "measured": ["Measured on BaSiN2 (Cmce): band gap 4.1 eV (powder, diffuse reflectance).", "Measured on BaSiN2 (Cmce): optical gap 4.1 eV (roughly, at an unstated temperature)."], "structure": {"cell": {"a": 5.578, "b": 5.635, "c": 7.503}, "sites": [["Ba", "4c", 0.0967, 0.25, 0.3812], ["Si", "4c", 0.0506, 0.25, 0.8717], ["N", "4a", 0, 0, 0], ["N", "4c", 0.349, 0.25, 0.8055]], "relaxed_in": "r²SCAN", "starting_structure": "a guess, made by putting other elements into another crystal's structure, and relaxing or resizing it with learned potentials"}, "ground_state": {"method": "r²SCAN", "program": "dft", "energy_above_hull_meV_per_atom": 91, "magnetic_order": "none"}, "notes_on_the_results": {"notes": ["Without the coupling, neither edge is a threefold level that lies clear of the other bands, so no split-off energy is given.", "The remaining notes are on the crystal's structure and ground state.", "The crystal's relaxation began in space group Pna2_1 with 16 atoms in the primitive cell, and ended within 0.03 Å of the higher symmetry of space group Pnma.", "The crystal lies 91 meV per atom above another structure of this formula, a measured one (COD 4311195) in space group Cmce."]}, "run_times": {"this_property": ["r²SCAN+SOC single point with band energies (16 atoms, 36 k-points, with a search for the band edges over many further k-points): 15 s on 16 vCPUs (AMD EPYC)."]}}